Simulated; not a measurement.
{"property": "how strain changes a hop's barrier", "host": "rock-salt TiN", "formula": "TiN", "defect": "C on a site of N paired with a vacancy of N", "symbol": "C_N–v_N", "method": "Plane-wave PAW DFT, in a supercell of 128 sites with 4×4×4 k-points, Methfessel–Paxton smearing of 0.2 eV and the defect's own symmetry, at 0 K and without vibrations, dispersion or spin–orbit coupling. The starts are the lowest form and the highest saddle of the lowest path for long-range travel that a search with elastic bands had found in r²SCAN, without strain and with an older build. That path keeps the vacancy within 4.3 Å of the guest. PBEsol relaxed the atoms to 0.005 eV/Å without strain, and to 0.01 at each strain of the series. The saddle, to twice those forces, came from a minimum-mode search on 2×2×2 k-points that tested its curvature and order once but not its ends, and was mostly followed by relaxations across that mode and our own Newton steps along it. r²SCAN and RPBE each moved the atoms again, without strain. Each method has its own lattice and elastic constants, and its cutoff's middle is 510 eV in PBEsol, 570 eV in r²SCAN and 510 eV in RPBE. Each relaxed cell was searched for lower electronic states of that symmetry. A strained one starts from the unstrained structure and magnetic order, so another form may come lower under strain. Dipoles come from the stress less the perfect supercell's, averaged over the defect's own symmetry.", "known_error": "This kind missed its check against measurements. The main methods missed five measured migration volumes, all small and four of them in metals, by 93% of their mean size on average, and one in its sign. PBEsol came within 15% on average of ten activation volumes of diffusion in Cu, Ag, Au and Al, but those are mostly the vacancy's formation. Five interstitials' anisotropies at rest in bcc metals came within 4% on average, though four were measured only as one range. No compound or saddle's anisotropy was checked. The k-mesh suits the barrier and the migration volume, in which its error mostly cancels, but is coarse for each state's own relaxation volume and dipole. ", "definitions": "Strain and stress are positive in tension. The conventional cell's a lies along x and its b in the plane of x and y, and tensors are listed as xx, yy, zz, yz, xz and xy. The elastic dipole is minus the formation energy's slope in the strain, with the atoms' chemical potentials fixed. The relaxation volume is that energy's slope in the pressure, where 1 Å³ is 6.24 meV/GPa. It's the crystal's change of volume at a fixed number of sites. An atom's listed neighbours are only its nearest, and may leave out bonds that are over about a tenth longer. So these volumes and the series leave out the new site that a vacancy's atom may take elsewhere, which its formation volume and enthalpy would include. The barrier is the saddle's energy over the lowest form's, which needn't lie beside it, and leaves out the defect's formation. The migration dipole is the saddle's less the mean over the lowest form's orientations, and a positive migration volume means that pressure raises the barrier. Under biaxial strain the crystal is a film on the named plane with a free face, and under uniaxial stress a bar along the named direction with free sides, both by linear elasticity. Slopes are for the printed orientation under each equivalent plane or direction. The series takes at each sign the one that lowers the energy most, as if the defect could turn, and does so for the form and the saddle separately, so it gives the easiest copy of this hop, which needn't be enough for long-range travel. The barrier's slopes hold only while a strain splits the lowest form's orientations by less than kT.", "notes": ["Another form lay within 0.15 eV of the lowest, and could fall below it under strain.", "The series changes the barrier by more than the margin at which the search met another saddle on this path. No such rival was strained, so at the larger strains this needn't be the barrier to travel."], "host_crystal": {"space_group": "Fm-3m", "a_b_c_Å": {"PBEsol": [4.204, 4.204, 4.204], "r²SCAN": [4.232, 4.232, 4.232], "RPBE": [4.274, 4.274, 4.274]}, "volume_per_atom_Å3": {"PBEsol": 9.29, "r²SCAN": 9.47, "RPBE": 9.76}, "bulk_modulus_GPa": {"PBEsol": 301, "r²SCAN": 296, "RPBE": 262}, "elastic_constants_in_PBEsol_GPa": {"C11": 644, "C12": 129, "C44": 173}}, "lowest_form": {"structure_in_PBEsol": {"point_group_within_0.04_Å": "4mm", "in_words": "One C has 6 Ti at 2.03 to 2.10 Å, and lies on a site of N, which in the perfect crystal has 6 neighbours at a mean 2.10 Å. A site of N, which in the perfect crystal has 6 neighbours at a mean 2.10 Å, is empty, with 6 Ti at 2.17 to 2.19 Å from its middle.", "nearest_atoms_Å": ["C 0.00 0.00 -2.10", "Ti 0.00 0.00 -0.07", "Ti 0.00 0.00 -4.19", "Ti -2.10 0.00 -2.10", "Ti 0.00 2.10 -2.10", "Ti 0.00 -2.10 -2.10", "Ti 2.10 0.00 -2.10", "Ti 0.00 2.19 2.10", "Ti -2.19 0.00 2.10", "Ti 2.19 0.00 2.10", "Ti 0.00 -2.19 2.10", "Ti 0.00 0.00 4.28"]}, "elastic_dipole_eV": {"PBEsol": [1.7, 1.7, 1.3, 0.0, 0.0, 0.0], "r²SCAN": [1.5, 1.5, 1.3, 0.0, 0.0, 0.0], "RPBE": [1.6, 1.6, 1.3, 0.0, 0.0, 0.0]}, "relaxation_volume_Å3": {"PBEsol": 0.8, "r²SCAN": 0.8, "RPBE": 0.9}}, "saddle": {"structure_in_PBEsol": {"point_group_within_0.04_Å": "mmm", "in_words": "One C lies between the sites, with 2 Ti at 1.85 Å. A site of N, which in the perfect crystal has 6 neighbours at a mean 2.10 Å, is empty, with 2 Ti at 2.01 Å, 2 Ti at 2.20 Å and 2 Ti at 2.37 Å from its middle. A second has the same distances. The host's other largest moves are Ti by 0.37 Å and Ti by 0.37 Å.", "nearest_atoms_Å": ["C 0.00 0.00 0.00", "Ti -1.31 1.31 0.00", "Ti 1.31 -1.31 0.00", "Ti -0.99 -0.99 -2.01", "Ti 0.99 0.99 -2.01", "Ti -0.99 -0.99 2.01", "Ti 0.99 0.99 2.01", "Ti 1.05 3.25 0.00", "Ti -1.05 -3.25 0.00", "Ti 3.25 1.05 0.00", "Ti -3.25 -1.05 0.00"]}, "Bader_charges_and_volumes_in_PBEsol": "C -1.61 e and 12.9 Å³", "elastic_dipole_eV": {"PBEsol": [17.3, 17.3, -7.3, 0.0, 0.0, -9.7], "r²SCAN": [16.9, 16.9, -7.2, 0.0, 0.0, -9.7], "RPBE": [16.1, 16.1, -5.1, 0.0, 0.0, -9.1]}, "relaxation_volume_Å3": {"PBEsol": 4.8, "r²SCAN": 4.8, "RPBE": 5.5}}, "hop": {"largest_moves_between_its_ends": "C by (2.1, 2.1, 0.0) Å", "barrier_eV": {"PBEsol": 4.39, "r²SCAN": 4.54, "RPBE": 4.12}, "migration_dipole_eV": {"PBEsol": [15.8, 15.8, -8.8, 0.0, 0.0, -9.7], "r²SCAN": [15.5, 15.5, -8.6, 0.0, 0.0, -9.7], "RPBE": [14.6, 14.6, -6.6, 0.0, 0.0, -9.1]}, "migration_volume_Å3": {"PBEsol": 4.0, "r²SCAN": 4.0, "RPBE": 4.6}, "slopes_of_the_barrier": {"meV_per_%_of_biaxial_strain": {"(0 0 1)": {"PBEsol": -351, "r²SCAN": -347, "RPBE": -322}, "(0 1 0), (1 0 0)": {"PBEsol": -6, "r²SCAN": 0, "RPBE": -13}}, "meV_per_%_of_strain_under_uniaxial_stress": {"[1 0 0], [0 1 0]": {"PBEsol": -146, "r²SCAN": -142, "RPBE": -131}, "[0 0 1]": {"PBEsol": 141, "r²SCAN": 142, "RPBE": 121}}}, "classical_rates_with_an_assumed_prefactor_of_1e13_per_s": {"at_400_°C": {"log10_of_hops_per_s": {"PBEsol": -19.8, "r²SCAN": -21.0, "RPBE": -17.9}, "factor_at_1_GPa_of_pressure": {"PBEsol": 0.65, "r²SCAN": 0.65, "RPBE": 0.61}, "range_of_the_methods_in_decades": 3.1}}}, "agreement_of_the_methods": "Each of the defect's volumes and slopes has 3 methods. Of the 7 that aren't close to zero, they agree on every sign, and their range is a median 13% of the largest size.", "series_in_PBEsol": {"hydrostatic_pressure": {"volume_change_%": [-1.5, 0.0, 1.5], "pressure_GPa": [4.67, 0.0, -4.36], "lowest_form": {"mean_distance_from_C_to_its_6_nearest_Ti_Å": [2.076, 2.084, 2.093], "mean_distance_from_an_empty_site_of_N_to_its_neighbours_Å": [2.164, 2.182, 2.2]}, "saddle": {"mean_distance_from_C_to_its_2_nearest_Ti_Å": [1.843, 1.851, 1.858], "mean_distance_from_an_empty_site_of_N_to_its_neighbours_Å": [2.178, 2.195, 2.212]}, "barrier_eV": [4.499, 4.386, 4.271]}, "biaxial_strain_on_(0 0 1)_unless_another_is_named": {"strain_%": [-2.0, -1.0, 0.0, 1.0, 2.0], "stress_GPa": [-16.43, -7.69, 0.0, 6.76, 12.67], "volume_change_per_unit_strain": 1.6, "lowest_form": {"plane": ["(0 1 0)", "(0 1 0)", null, "(0 0 1)", "(0 0 1)"], "mean_distance_from_C_to_its_6_nearest_Ti_Å": [2.066, 2.075, 2.084, 2.095, 2.105], "mean_distance_from_an_empty_site_of_N_to_its_neighbours_Å": [2.144, 2.162, 2.182, 2.201, 2.222]}, "saddle": {"plane": ["(0 1 0)", "(0 1 0)", null, "(0 0 1)", "(0 0 1)"], "mean_distance_from_C_to_its_2_nearest_Ti_Å": [1.846, 1.848, 1.851, 1.868, 1.887], "mean_distance_from_an_empty_site_of_N_to_its_neighbours_Å": [2.158, 2.176, 2.195, 2.211, 2.226]}, "barrier_eV": [4.323, 4.375, 4.386, 4.046, 3.717]}, "uniaxial_stress_along_[1 0 0]_unless_another_is_named": {"strain_%": [-1.0, 0.0, 1.0], "stress_GPa": [-6.35, 0.0, 5.67], "volume_change_per_unit_strain": 0.67, "lowest_form": {"direction": ["[0 0 1]", null, "[1 0 0]"], "mean_distance_from_C_to_its_6_nearest_Ti_Å": [2.081, 2.084, 2.089], "mean_distance_from_an_empty_site_of_N_to_its_neighbours_Å": [2.174, 2.182, 2.19]}, "saddle": {"direction": ["[0 0 1]", null, "[1 0 0]"], "mean_distance_from_C_to_its_2_nearest_Ti_Å": [1.856, 1.851, 1.858], "mean_distance_from_an_empty_site_of_N_to_its_neighbours_Å": [2.186, 2.195, 2.201]}, "barrier_eV": [4.237, 4.386, 4.237]}}, "run_times": ["PBEsol relaxation and search for lower states of the perfect supercell, in the DFT code (128 atoms): 54 s on 32 vCPUs (AMD EPYC).", "PBEsol relaxation and search for lower states, in the DFT code (127 atoms): 527 s on 32 vCPUs (AMD EPYC 9755).", "PBEsol relaxations and searches for lower states under strain of the perfect supercell, in the DFT code, 5 runs (128 atoms): 111 to 701 s each on 32 vCPUs (AMD EPYC).", "PBEsol relaxations and searches for lower states under strain, in the DFT code, 3 runs (127 atoms): 557 to 1,014 s each on 32 vCPUs (AMD EPYC, Intel Xeon).", "PBEsol saddle search, in the DFT code (127 atoms): 624 s on 32 vCPUs (Intel Xeon).", "PBEsol saddle search and search for lower states, in the DFT code (127 atoms): 354 s on 32 vCPUs (Intel Xeon).", "PBEsol saddle searches and searches for lower states under strain, in the DFT code, 3 runs (127 atoms): 509 to 1,044 s each on 32 vCPUs (AMD EPYC, Intel Xeon).", "r²SCAN relaxation and search for lower states of the perfect supercell, in the DFT code (128 atoms): 100 s on 32 vCPUs (AMD EPYC).", "r²SCAN relaxation and search for lower states, in the DFT code (127 atoms): 922 s on 32 vCPUs (AMD EPYC 9755).", "r²SCAN saddle search and search for lower states, in the DFT code (127 atoms): 319 s on 32 vCPUs (AMD EPYC).", "RPBE relaxation and search for lower states of the perfect supercell, in the DFT code (128 atoms): 62 s on 32 vCPUs (AMD EPYC).", "RPBE relaxation and search for lower states, in the DFT code (127 atoms): 831 s on 32 vCPUs (Intel Xeon).", "RPBE saddle search and search for lower states, in the DFT code (127 atoms): 366 s on 32 vCPUs (Intel Xeon)."]}